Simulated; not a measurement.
{"material": "amorphous Ge₂₇Se₄₅Te₂₈", "family": "selector and phase-change alloys", "design": {"base": "Se", "second": "Te", "second_percent": 28, "third": "Ge", "third_percent": 27, "fourth": null, "fourth_percent": 0}, "nominal_atomic_percent": {"Ge": 27.0, "Se": 45.0, "Te": 28.0}, "method": "One cell of this glass, which learned potentials quenched from the melt and DFT then relaxed. One cell's values scatter about the glass's. The melts were cooled under a load, which was chosen to bring six trial glasses near their measured densities. So fast a quench leaves more disorder than a real glass has, and the composition may really crystallise or unmix. VASP then calculated the cells in r²SCAN+rVV10 at one k-point, without spin. A learned potential proposes how the ions follow a strain or a field, and directions in which it slides are pinned. That can leave one cell's modulus a fifth too high. The moduli are Voigt's averages, an upper bound. Neighbours are counted within 0.4 Å of the sum of their covalent radii but not across four-membered rings, and their means are over the atoms. The mean bond length averages each kind of bond's median. The formation energy is from the elements' crystals and molecules, with no correction. The electrons' responses are plain r²SCAN's. The spectrum is of independent electrons on a finer mesh, with the empty bands raised by HSE06's shift. Tauc's line is fitted where α is 100,000 to 400,000 per cm. The index is at 1550 nm, from that spectrum alone. The index leaves out the defects' absorption, below the Tauc gap or under 0.25 eV in r²SCAN. A nearly gapless cell's index can be a fifth from the others'.", "check_against_measurements": {"summary": "Against measurements on chalcogenide films and glasses, this method's mean error, and its root-mean-square error in a change, were: density 3% low and 4% (32 cases, and 1 with no value); Young's modulus 14% low and 20% (32 cases); index 7% high and 11% (18 cases); dielectric constant κ 4% high and 24% (8 cases, and 2 with no value); Tauc gap 22% low and 29% (27 cases). Over amorphous materials of all sorts, they were 1% high and 2% for 50 bond lengths, and 1% high and 13% for 53 coordination numbers. Between like materials the Tauc gap did no better than predicting no change. There were too few cases to judge dielectric constant κ. No formation energy or thermal conductivity was compared.", "properties": {"density": {"bar": "met", "least_change_taken_as_resolved": "10%"}, "Young's modulus": {"bar": "missed, with an error in a change of 20%, against a bar of 13% and 44% for predicting no change", "least_change_taken_as_resolved": "22%"}, "refractive index": {"bar": "missed, with an error in a change of 11%, against a bar of 3.5% and 22% for predicting no change", "least_change_taken_as_resolved": "13%"}, "mean bond length": {"bar": "missed, with an error in a change of 2.7% among films, against a bar of 2% and 22% for predicting no change", "least_change_taken_as_resolved": "4%"}, "mean coordination number": {"bar": "missed, with an error in a change of 13% (15% among films), against a bar of 10% and 69% for predicting no change", "least_change_taken_as_resolved": "17%"}}, "failed": {"Tauc gap, between like materials": "an error in a change of 29%, against a bar of 9% and 24% for predicting no change"}}, "atoms_in_the_cell": {"Ge": 27, "Se": 45, "Te": 28}, "density_g_per_cm3": 4.56, "youngs_modulus_gpa": 14.601, "mean_coordination": 2.56, "mean_bond_length_angstrom": 2.482, "formation_energy_ev_per_atom": -0.102, "static_dielectric_constant": 11.021, "refractive_index": 2.877, "tauc_gap_ev": 1.216, "bulk_modulus_gpa": 12.831, "shear_modulus_gpa": 5.571, "electronic_dielectric_constant": 7.839, "hse06_gap_between_levels_at_gamma_ev": 0.926, "failures": [], "structure_from_the_learned_potential": {"cubic_cell_side_angstrom": 14.883, "positions_angstrom": {"Ge": [[6.849, 12.154, 8.236], [9.112, 7.211, 5.595], [11.48, 14.169, 6.538], [12.01, 2.238, 13.574], [1.913, 5.98, 13.099], [1.12, 11.617, 1.128], [0.484, 5.97, 7.976], [9.855, 13.004, 9.529], [2.057, 12.874, 4.23], [4.71, 4.805, 6.978], [9.19, 4.027, 11.915], [2.719, 4.31, 4.012], [0.948, 12.541, 13.105], [4.754, 13.491, 10.064], [3.51, 3.922, 10.565], [0.937, 7.082, 4.321], [1.355, 12.742, 9.988], [7.186, 1.825, 2.014], [5.37, 6.69, 5.494], [0.116, 3.477, 0.319], [12.931, 11.266, 8.413], [8.784, 6.804, 13.022], [6.663, 10.051, 5.299], [0.127, 3.168, 11.578], [3.972, 10.883, 3.094], [9.333, 1.416, 4.214], [7.046, 3.842, 9.132]], "Se": [[2.804, 10.793, 5.163], [2.005, 13.548, 0.06], [7.177, 5.051, 12.667], [1.623, 2.67, 9.806], [3.676, 4.434, 12.844], [5.232, 11.177, 9.644], [10.758, 14.374, 4.265], [0.426, 11.279, 8.363], [8.95, 9.584, 5.59], [6.609, 0.084, 0.522], [6.595, 14.446, 8.879], [0.024, 12.303, 3.091], [6.099, 9.831, 2.995], [0.924, 2.055, 13.496], [9.609, 14.711, 7.894], [8.883, 11.017, 8.742], [6.434, 12.312, 5.907], [14.438, 8.259, 2.724], [2.761, 9.88, 1.305], [5.381, 2.497, 10.313], [9.067, 2.854, 9.834], [12.06, 11.901, 6.277], [2.356, 8.219, 12.481], [9.502, 2.41, 2.058], [0.383, 4.799, 3.798], [14.488, 10.957, 14.298], [3.596, 2.709, 2.462], [12.132, 12.746, 10.115], [0.549, 1.874, 2.046], [2.065, 14.786, 5.534], [7.029, 0.814, 4.166], [9.581, 6.309, 7.779], [0.859, 7.923, 6.467], [14.796, 5.497, 11.91], [14.843, 13.964, 11.498], [5.209, 8.742, 6.663], [9.639, 2.462, 13.626], [7.369, 6.178, 4.326], [10.605, 5.914, 11.745], [2.534, 11.473, 11.664], [12.729, 4.064, 0.045], [3.952, 13.225, 2.796], [6.465, 3.194, 6.921], [2.849, 14.071, 8.754], [2.741, 3.695, 6.287]], "Te": [[11.397, 8.541, 0.272], [12.542, 14.797, 14.652], [5.672, 3.937, 1.609], [12.904, 5.012, 7.535], [4.406, 14.099, 12.579], [9.31, 6.809, 0.681], [11.132, 6.764, 4.01], [4.859, 8.159, 11.977], [7.256, 6.47, 8.899], [12.638, 9.093, 4.293], [9.95, 3.057, 6.098], [10.691, 10.592, 1.916], [13.687, 7.367, 9.666], [8.128, 9.119, 11.992], [8.684, 11.849, 0.38], [1.298, 5.772, 0.709], [12.607, 2.381, 11.022], [3.948, 6.07, 9.174], [10.387, 12.124, 13.139], [3.639, 6.759, 3.458], [11.857, 8.926, 8.304], [13.075, 0.835, 2.265], [13.443, 0.537, 7.709], [6.095, 1.356, 13.169], [8.804, 13.888, 11.719], [6.273, 9.747, 13.869], [14.645, 1.311, 5.401], [12.51, 3.523, 5.118]]}}, "structure_relaxed_by_dft": {"cubic_cell_side_angstrom": 14.902, "positions_angstrom": {"Ge": [[6.843, 12.137, 8.251], [9.042, 7.393, 5.571], [11.448, 14.254, 6.53], [12.044, 2.144, 13.725], [1.937, 5.951, 13.134], [1.016, 11.483, 1.009], [0.428, 5.914, 8.055], [9.842, 13.016, 9.453], [1.878, 12.743, 4.174], [4.751, 4.833, 7.02], [9.23, 4.008, 11.997], [2.784, 4.248, 3.997], [0.896, 12.451, 12.992], [4.813, 13.464, 10.191], [3.465, 3.855, 10.58], [0.845, 6.963, 4.377], [1.387, 12.756, 9.883], [7.246, 1.985, 1.974], [5.365, 6.729, 5.546], [0.196, 3.359, 0.394], [12.965, 11.347, 8.265], [8.782, 6.821, 13.125], [6.566, 10.16, 5.228], [0.126, 3.117, 11.66], [3.849, 10.816, 2.978], [9.306, 1.713, 4.282], [7.056, 3.924, 9.236]], "Se": [[2.684, 10.639, 5.036], [1.934, 13.422, 14.877], [7.206, 5.032, 12.736], [1.572, 2.594, 9.84], [3.657, 4.356, 12.862], [5.321, 11.152, 9.783], [10.748, 14.685, 4.277], [0.439, 11.48, 8.123], [8.883, 9.746, 5.312], [6.815, 0.175, 0.523], [6.631, 14.426, 8.952], [14.768, 12.153, 2.974], [6.018, 9.871, 2.925], [0.943, 1.954, 13.547], [9.541, 14.754, 7.849], [8.918, 11.01, 8.617], [6.243, 12.376, 5.95], [14.386, 8.026, 2.668], [2.693, 9.772, 1.174], [5.39, 2.488, 10.325], [9.055, 2.876, 9.902], [12.023, 11.985, 6.147], [2.395, 8.138, 12.421], [9.551, 2.619, 2.102], [0.411, 4.635, 3.849], [14.431, 10.851, 14.159], [3.662, 2.73, 2.353], [12.145, 12.803, 9.989], [0.711, 1.72, 2.078], [1.926, 14.574, 5.598], [6.993, 1.112, 4.177], [9.427, 6.703, 7.855], [0.634, 7.885, 6.467], [14.813, 5.452, 11.977], [14.879, 13.954, 11.4], [5.259, 8.793, 6.69], [9.674, 2.382, 13.662], [7.342, 6.223, 4.357], [10.621, 5.922, 11.846], [2.459, 11.38, 11.53], [12.816, 3.96, 0.17], [3.755, 13.171, 2.73], [6.576, 3.266, 7.002], [3.005, 14.032, 8.747], [2.88, 3.606, 6.277]], "Te": [[11.476, 8.476, 0.212], [12.525, 14.737, 14.864], [5.679, 4.035, 1.48], [12.829, 4.999, 7.776], [4.389, 14.171, 12.664], [9.386, 6.8, 0.751], [11.228, 6.823, 4.281], [4.978, 8.211, 12.228], [7.175, 6.581, 9.035], [12.726, 9.226, 4.153], [9.944, 3.417, 6.108], [10.867, 10.638, 1.771], [13.833, 7.488, 9.783], [8.138, 9.113, 12.034], [8.879, 11.922, 0.225], [1.374, 5.689, 0.735], [12.616, 2.337, 11.174], [3.947, 6.029, 9.233], [10.595, 12.149, 12.991], [3.58, 6.742, 3.53], [12.028, 8.95, 8.28], [13.206, 0.809, 2.426], [13.379, 0.544, 7.8], [6.129, 1.365, 13.185], [8.903, 13.917, 11.677], [6.503, 9.995, 14.008], [14.694, 1.273, 5.534], [12.617, 3.62, 5.295]]}}, "run_times": ["melt and quench on a learned NEP in LAMMPS, and an anneal on PET-MAD-S 1.6, 6 runs (100 atoms): 1,009 to 1,097 s each on 4 vCPUs (AMD EPYC).", "r²SCAN+rVV10 relaxation in VASP, 6 runs (100 atoms): 497 to 871 s each on 16 vCPUs (AMD EPYC, Intel Xeon).", "r²SCAN response to a field in VASP, 4 runs (100 atoms): 1,353 to 3,553 s each on 16 vCPUs (AMD EPYC, Intel Xeon).", "r²SCAN+rVV10 force constants in VASP, 4 runs (100 atoms): 562 to 861 s each on 16 vCPUs (AMD EPYC, Intel Xeon).", "r²SCAN+rVV10 elastic constants in VASP, 6 runs (100 atoms): 978 to 1,564 s each on 16 vCPUs (AMD EPYC, Intel Xeon).", "HSE06 levels in VASP, 4 runs (100 atoms): 172 to 226 s each on 16 vCPUs (AMD EPYC, Intel Xeon).", "r²SCAN optical spectrum in VASP, 4 runs (100 atoms): 461 to 946 s each on 16 vCPUs (AMD EPYC, Intel Xeon)."]}